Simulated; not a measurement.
{"formula": "Y5Au2Sn", "space_group": "I4/mcm", "property": "plasma frequency and Fermi velocity", "method": {"name": "r²SCAN", "program": "The DFT code and BoltzTraP2 26.3.1", "known_error": "In our tests on 28 metals, its plasma frequencies missed the measured ones by 13% in the median and were mostly too high, most of all in the magnets Fe and FeSn, at 1.7 and 2.6 times the measured."}, "notes": ["BoltzTraP2 interpolated the bands from 851 irreducible k-points. The sums over the Fermi surface are at 300 K, without spin–orbit coupling. The plasma frequency is Drude's, unscreened. All electrons are taken to have one mean free path λ, which isn't calculated. Correlations that make electrons heavier are left out."], "values": {"plasma_frequency_eV": 2.23, "rms_fermi_velocity_1e5_m_per_s": 2.32, "resistivity_times_mean_free_path_1e-16_ohm_m2": 24.2, "lowest_plasma_frequency_eV": 1.95, "highest_plasma_frequency_eV": 2.36, "resistivity_times_mean_free_path_along_best_axis_1e-16_ohm_m2": 21.5, "resistivity_times_mean_free_path_along_worst_axis_1e-16_ohm_m2": 32.6}, "structure": {"cell": {"a": 8.023, "c": 13.263}, "sites": [["Y", "4c", 0, 0, 0], ["Y", "16l", 0.1579, 0.6579, 0.1426], ["Au", "8h", 0.3647, 0.8647, 0], ["Sn", "4a", 0, 0, 0.25]], "relaxed_in": "r²SCAN", "starting_structure": "a calculated one from the Alexandria database"}, "ground_state": {"method": "r²SCAN", "program": "dft", "energy_above_hull_meV_per_atom": 27, "magnetic_order": "none"}, "notes_on_the_results": {"notes": ["The plasma frequency is 2.36 eV in the ab plane and 1.95 along c, with a root mean square of 2.23. On their own k-mesh, these sums have 0.95 states per eV and atom at the Fermi level.", "The resistivity times λ is 21.5 × 10⁻¹⁶ Ω m² in the ab plane and 32.6 along c, with a harmonic mean of 24.2."]}, "run_times": {"this_property": ["r²SCAN single point with band energies, 9 runs (16 atoms, 5×5×5 k-mesh): from 8 s (bands at 27 k-points) to 61 s (bands at 330 k-points) on 16 vCPUs, summing to 5.9 min.", "BoltzTraP2, band interpolation and Boltzmann transport, 5 runs (16 atoms): from 2 s (9 bands, 27 irreducible k-points) to 9 s (11 bands, 851 irreducible k-points) on 4 vCPUs (AMD EPYC), summing to 20 s.", "Together these used 95 vCPU-minutes."]}}